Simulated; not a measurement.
{"formula": "Pb2OF2", "space_group": "P4_2/nmc", "property": "orbital make-up of the electronic states", "method": {"name": "r²SCAN, with Löwdin's projections of the states", "program": "our DFT code", "known_error": "In our tests on 61 crystals, our DFT code and VASP agreed within 0.05 eV on a centre and 1 point on a share nine times in ten, but another choice of orbitals often changes a share by 10 to 60% of itself, and typically moves a centre by 0.1 eV, or by 0.3 for an early metal's d and 0.7 for a metal's p."}, "notes": ["Our DFT code projects the states on free atoms' orbitals, made orthogonal by Löwdin's method, and our own script averages over energy, so counts and shares are approximate.", "A shell's centre is the mean energy of the middle 80% of its filled states, over all its element's atoms, and its marks are the means around their 10% and 90% points. Its count includes its share of the bonds, so a formally empty shell has one too.", "What a shell has below the lowest energy that is counted, as in the 2s bands of N, O and F, is left out, so its count can be short.", "Energies are from the valence-band top, and states are counted down to −12 eV, or −17 for Pb 6s. A shell may have gaps between its marks, so its centre is a mean and needn't be a level. Weight in a distant band can pull a mark far out, and the centre too.", "The shares of the highest filled and the lowest empty state are means over any states that are degenerate with them. Those within 0.3 eV can differ, since a flatter band nearby can outweigh that state.", "The rest of the states lies in shells that aren't named, such as most elements' outer s, or in no orbital, as between the atoms.", "These states are calculated without spin–orbit coupling, which would split Pb 6p.", "The remaining notes are on the crystal's structure and ground state.", "The gap in r²SCAN is typically 20 to 30% too narrow, by our tests.", "With spin–orbit coupling a gap in r²SCAN is usually too narrow, so it needn't be nearer the real one than the gap without."], "caution": "The crystal's structure or ground state is in some doubt; see the notes after the results.", "structure": {"origin_choice": 2, "cell": {"a": 8.199, "c": 5.726}, "sites": [["Pb", "8g", 0.25, 0.0263, 0.0575], ["O", "4d", 0.25, 0.25, 0.3362], ["F", "8f", 0.5387, 0.4613, 0.25]], "relaxed_in": "r²SCAN", "starting_structure": "a measured one from the Crystallography Open Database"}, "values": {"filled_shells": {"Pb 6s": {"electrons_per_atom": 1.8, "centre_eV": -5.13, "lower_mark_eV": -7.1, "upper_mark_eV": -0.3}, "Pb 6p": {"electrons_per_atom": 0.9, "centre_eV": -2.56, "lower_mark_eV": -4.4, "upper_mark_eV": -0.3}, "O 2p": {"electrons_per_atom": 4.9, "centre_eV": -1.76, "lower_mark_eV": -5.3, "upper_mark_eV": -0.3}, "F 2p": {"electrons_per_atom": 5.6, "centre_eV": -3.15, "lower_mark_eV": -4.7, "upper_mark_eV": -1.6}}, "shares_within_0.3_eV_of_the_valence_band_top_percent": {"O 2p": 44, "Pb 6s": 26, "F 2p": 14, "Pb 6p": 14, "the rest": 1}, "shares_within_0.3_eV_of_the_conduction_band_bottom_percent": {"Pb 6p": 74, "O 2p": 4, "Pb 6s": 4, "F 2p": 1, "the rest": 17}, "shares_of_the_highest_filled_state_percent": {"O 2p": 39, "Pb 6s": 32, "F 2p": 16, "Pb 6p": 13, "the rest": 1}, "shares_of_the_lowest_empty_state_percent": {"Pb 6p": 78, "Pb 6s": 2, "O 2p": 2, "the rest": 18}}, "ground_state": {"method": "r²SCAN", "program": "our DFT code", "energy_above_hull_meV_per_atom": 0, "magnetic_order": "none"}, "notes_on_the_results": {"notes": ["The remaining notes are on the crystal's structure and ground state.", "Learned potentials relaxed some other structures of this formula and put them higher, and DFT didn't calculate them, so one may still be lower."]}, "run_times": {"this_property": ["Our DFT code, r²SCAN single point with density of states (20 atoms, 45 k-points, 490-point k-mesh for the density of states): 27 s on 16 vCPUs (AMD EPYC)."]}}